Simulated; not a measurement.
{"formula": "La3Cu2Si4", "space_group": "C2/m", "property": "electric field gradients and quadrupole couplings", "method": {"name": "r²SCAN", "program": "dft", "known_error": "In our tests on 74 crystals, 83 quadrupole couplings of various elements lay typically 10% from the measured ones, and within 25% four times in five, though small ones can be far off."}, "notes": ["The gradients are for atoms at rest. Vzz is the tensor's principal value of largest size. A coupling is the size of eQVzz/h, for the isotope's tabulated quadrupole moment Q (Stone, IAEA, INDC(NDS)-0833, 2021). A site's number counts its element's sites in the structure's order."], "caution": "Some of these results are doubtful; see the notes after them.", "values": {"sites": {"La1": {"Vzz_1e21_V_per_m2": 4.33, "asymmetry": 0.15, "isotope": "139La", "quadrupole_coupling_size_MHz": 21.6, "highest_NQR_line_MHz": 4.61}, "La2": {"Vzz_1e21_V_per_m2": 17.4, "asymmetry": 0.01, "isotope": "139La", "quadrupole_coupling_size_MHz": 86.6, "highest_NQR_line_MHz": 18.6}, "Cu": {"Vzz_1e21_V_per_m2": 2.45, "asymmetry": 0.45, "Vzz_axis": "at 77° to its shortest bond (to Si)", "isotope": "63Cu", "quadrupole_coupling_size_MHz": 13.0, "highest_NQR_line_MHz": 6.73}, "Si1": {"Vzz_1e21_V_per_m2": 3.91, "asymmetry": 0.28}, "Si2": {"Vzz_1e21_V_per_m2": -3.24, "asymmetry": 1.0}}}, "structure": {"cell": {"a": 11.487, "b": 4.119, "c": 8.518, "beta": 111.18}, "sites": [["La", "2a", 0, 0, 0], ["La", "4i", 0.3915, 0, 0.326], ["Cu", "4i", 0.3183, 0, 0.6855], ["Si", "4i", 0.1348, 0, 0.4089], ["Si", "4i", 0.2733, 0, 0.9388]], "relaxed_in": "r²SCAN", "starting_structure": "a calculated one from the Alexandria database"}, "ground_state": {"method": "r²SCAN", "program": "dft", "energy_above_hull_meV_per_atom": 112, "magnetic_order": "none"}, "notes_on_the_results": {"notes": ["By Löwdin's projections, Cu's d orbitals hold 9.66 electrons, and dxy + dx²−y² − (dxz + dyz)/2 − dz² is −0.01, with z along the axis of Vzz. These counts move charge from anions to cations, so they compare only between sites with like neighbours, and to about 0.03 electron. A positive imbalance makes Vzz more positive, but uneven p orbitals, which aren't counted, often outweigh it.", "At La1, La2, Si1 and Si2, a coarser mesh of k-points may change the gradient by up to a quarter, or by 0.04 × 10²¹ V/m² where it is small.", "Where the asymmetry is near 1, Vzz's sign and axis say little.", "The remaining notes are on the crystal's structure and ground state.", "The crystal lies 112 meV per atom above another structure of this formula, one from Alexandria in space group C2/m too but with its atoms arranged differently."]}, "run_times": {"this_property": ["r²SCAN single point with electric field gradients, 2 runs (9 atoms): 21 s (972 k-points) and 33 s (2,160 k-points) on 16 vCPUs (Intel Xeon).", "r²SCAN single point (9 atoms, 480 k-points): 7 s on 16 vCPUs (AMD EPYC).", "Together these used 16 vCPU-minutes."]}}